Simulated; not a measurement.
{"formula": "Bi4Se3", "space_group": "R-3m", "property": "Seebeck coefficient against doping and temperature", "of": {"carriers": "electrons"}, "method": {"name": "Boltzmann equation at a constant relaxation time, on HSE06's bands with spin–orbit coupling, as our own script fitted them to its levels and r²SCAN's", "program": "The DFT code and BoltzTraP2 26.3.1", "known_error": "In our tests on five undoped semimetals at 300 K, it had the wrong sign in two, and missed the measured coefficients by 8 to 79 μV/K, while it gave another, Fe₂VAl, a false gap of about 1 eV. Our only test on a doped crystal whose bands overlap by over 0.1 eV in r²SCAN was Cu₃SbSe₄, which is really a semiconductor, and there it missed measured coefficients by up to 370 μV/K. Our checks add no k-points between the lines that a note describes, so a value can occasionally be off by several times what they show, above all where many bands cross near an edge, as in a supercell."}, "notes": ["Each mass is that of one parabolic band with as many electrons and the same conductivity or Seebeck coefficient. Those are of the electrons alone, and count the undoped crystal's own among them.", "The values without an axis are for grains of all orientations side by side.", "While one sign of carrier conducts, the coefficient depends on how the relaxation time changes with energy, and not on its length. The second set of values has scattering in proportion to the density of states, which in doped crystals missed measurements by more, nearly always falling short, and sometimes had the wrong sign. Among undoped semimetals it had the measured sign in CoSi, NbP, NbAs and TaAs, but on r²SCAN's bands not in Fe₂VAl.", "Doping only moves the Fermi level in the static crystal's bands, which is crude at 10²¹ per cm³. Phonon drag and polarons are left out, and whether the crystal can be so doped or so heated isn't calculated."], "caution": "Some of these results are doubtful; see the notes after them.", "structure": {"cell": {"a": 4.269, "c": 40.78}, "sites": [["Bi", "6c", 0, 0, 0.1456], ["Bi", "6c", 0, 0, 0.2879], ["Se", "3a", 0, 0, 0], ["Se", "6c", 0, 0, 0.4156]], "relaxed_in": "r²SCAN+rVV10", "starting_structure": "a measured one from the Crystallography Open Database"}, "values": {"net_doping_per_cm3": [1e+18, 1e+19, 1e+20, 1e+21], "seebeck_coefficient_microvolt_per_K": {"300 K": [-41, -41, -42, -30], "600 K": [-70, -71, -75, -48], "900 K": [-73, -74, -83, -62]}, "seebeck_coefficient_with_scattering_by_density_of_states_microvolt_per_K": {"300 K": [11, 11, 12, 15], "600 K": [17, 17, 21, 30], "900 K": [9, 10, 17, 37]}, "seebeck_coefficient_by_axis_microvolt_per_K": {"a": {"300 K": [-35, -35, -37, -31], "600 K": [-59, -60, -67, -48], "900 K": [-61, -62, -73, -61]}, "c": {"300 K": [-67, -66, -58, -28], "600 K": [-117, -116, -105, -47], "900 K": [-131, -131, -127, -65]}}, "conductivity_over_relaxation_time_1e18_per_ohm_m_s": {"300 K": [34, 35, 44, 110], "600 K": [34, 35, 43, 99], "900 K": [37, 37, 42, 89]}, "conductivity_over_relaxation_time_by_axis_1e18_per_ohm_m_s": {"a": {"300 K": [42, 43, 52, 130], "600 K": [42, 43, 51, 110], "900 K": [45, 46, 51, 100]}, "c": {"300 K": [19, 20, 29, 79], "600 K": [19, 19, 26, 71], "900 K": [20, 20, 25, 62]}}, "undoped_seebeck_coefficient_microvolt_per_K": {"300 K": -41, "600 K": -70, "900 K": -73}, "undoped_seebeck_coefficient_with_scattering_by_density_of_states_microvolt_per_K": {"300 K": 11, "600 K": 16, "900 K": 9}, "undoped_seebeck_coefficient_by_axis_microvolt_per_K": {"a": {"300 K": -35, "600 K": -59, "900 K": -60}, "c": {"300 K": -67, "600 K": -118, "900 K": -131}}, "undoped_conductivity_over_relaxation_time_1e18_per_ohm_m_s": {"300 K": 34, "600 K": 34, "900 K": 37}, "undoped_conductivity_over_relaxation_time_by_axis_1e18_per_ohm_m_s": {"a": {"300 K": 42, "600 K": 42, "900 K": 45}, "c": {"300 K": 19, "600 K": 19, "900 K": 20}}, "undoped_carriers_of_each_sign_per_cm3": {"300 K": 9.4e+19, "600 K": 1.1e+20, "900 K": 1.5e+20}, "fermi_level_above_the_conduction_band_bottom_eV": {"300 K": [0.14, 0.14, 0.19, 0.35], "600 K": [0.12, 0.12, 0.16, 0.34], "900 K": [0.09, 0.09, 0.13, 0.31]}, "conductivity_mass_in_electron_masses": {"300 K": [0.12, 0.12, 0.14, 0.27], "600 K": [0.15, 0.15, 0.17, 0.31], "900 K": [0.2, 0.2, 0.22, 0.35]}, "seebeck_mass_in_electron_masses": {"300 K": [0.55, 0.56, 0.67, 1.1], "600 K": [0.67, 0.68, 0.75, 0.95], "900 K": [0.79, 0.79, 0.82, 0.89]}, "highest_power_factor_over_relaxation_time_1e10_W_per_m_K2_s": {"300 K": 13, "600 K": 32, "900 K": 43}, "doping_at_that_power_factor_per_cm3": {"300 K": 6e+20, "600 K": 4e+20, "900 K": 5e+20}, "seebeck_coefficient_at_that_power_factor_microvolt_per_K": {"300 K": -39, "600 K": -68, "900 K": -81}, "overlap_of_these_bands_eV": 0.55}, "ground_state": {"method": "r²SCAN+rVV10", "program": "dft", "energy_above_hull_meV_per_atom": 5, "magnetic_order": "none"}, "notes_on_the_results": {"notes": ["The bands are r²SCAN's, corrected by a fit to HSE06's own levels at 57 k-points. Near the edges the fit misses a point that is left out of it by about 8 meV, on average.", "The bands have an overlap of 0.55 eV, against an overlap of 0.53 eV in r²SCAN with spin–orbit coupling. A narrow gap or an overlap can change much with the method, and these results with it. HSE06 was made self-consistent on a thin k-mesh, which can widen a narrow gap by about 0.05 eV.", "The sums count the calculated bands' states within 1.2 eV of the band edges, with BoltzTraP2's limit on the Fermi function's argument (fd._FD_XMAX) set to 60. For the second set, our script finds the mean squared velocity at each energy in bins of 0.005 meV, on up to eight randomly shifted k-meshes.", "BoltzTraP2 interpolated the bands from 4,418 k-points that symmetry leaves distinct, and misses further points near the edges by about 1 meV. The crystal's lattice planes lie up to 13.6 Å apart, so each k-point near a band edge was put on a line of 16 across the zone, at right angles to those planes. As a check, the sums were repeated with lines of half as many, and with a Fourier series that is smoother from one line to the next, and on a coarser mesh of the interpolated bands, each time with other random shifts. That changes the given tables of Seebeck coefficients and conductivities by 1% or less, with a coefficient's size taken as at least 86 μV/K and at most 500.", "If the real crystal has a gap, even HSE06 may leave it too narrow or closed, since the structure was relaxed without one, which can move the bonds that set it.", "The undoped crystal's own electrons and holes change the coefficient by 10 μV/K or more up to 10²⁰ per cm³ at 300 K, up to 10²⁰ at 600 K and up to 10²¹ at 900 K, and the second set's often at heavier doping and lower temperature too. Those values hang on the overlap, and on giving electrons and holes the same relaxation time.", "The undoped values hang on the overlap, and the coefficient above all on the assumption that electrons and holes have the same relaxation time. At 300, 600 and 900 K the two sets disagree even in its sign, so the bands alone don't settle it.", "The highest power factor is sought among the dopings of 10¹⁷ to 10²¹ per cm³ that give the coefficient the carriers' own sign, and leave the Fermi level within 0.5 eV of the overlap. At 300, 600 and 900 K its coefficient is under 100 μV/K in size, so the carriers' own conduction of heat would leave a poor thermoelectric.", "The remaining notes are on the crystal's structure and ground state.", "The ground state's bands, in r²SCAN+rVV10, touch or overlap only slightly, and that functional can close a real gap."]}, "run_times": {"this_property": ["r²SCAN single point, 3 runs (7 atoms): from 4 s (64 k-points) to 12 s (432 k-points) on 4 vCPUs (AMD EPYC), summing to 24 s.", "r²SCAN single point with band energies, 3 runs (7 atoms, 256 k-points): from 14 s (bands at 37 k-points) to 23 s (bands at 113 k-points) on 4 vCPUs (AMD EPYC), summing to 52 s.", "r²SCAN single point with band energies (7 atoms, 256 k-points, bands at 342 k-points): 21 s on 16 vCPUs (AMD EPYC).", "r²SCAN+SOC single point with band energies, 39 runs (7 atoms, 256 k-points): from 23 s (bands at 14 k-points) to 13 min (bands at 130 k-points) on 16 vCPUs, summing to 2.0 h.", "Gaussian-process model of a hybrid's correction to the bands, 4 runs: 1 to 2 s each on 4 vCPUs (AMD EPYC), summing to 7 s.", "HSE06+SOC single point with band energies, 3 runs (7 atoms, 16 k-points, light settings): from 4.1 min (bands at 16 k-points) to 10 min (bands at 21 k-points) on 16 vCPUs (AMD EPYC), summing to 18 min.", "BoltzTraP2, band interpolation and Boltzmann transport, 4 runs (7 atoms, 7 bands): from 66 s (2,218 irreducible k-points) to 3.6 min (4,418 irreducible k-points) on 4 vCPUs, summing to 10 min.", "Together these used 38 vCPU-hours."]}}